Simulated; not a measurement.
{"formula": "Tl2ReCl6", "space_group": "Fm-3m", "property": "magnetic ordering temperature, exchange couplings and magnons", "method": {"name": "r²SCAN+rVV10 fit to collinear orders' energies, with a classical Monte Carlo", "program": "The DFT code and UppASD 6.0.2", "known_error": "On insulators in our tests, it came within a quarter of the measured ordering temperature for 8 of 17, and was mostly too high."}, "notes": ["The couplings are from the energies of collinear orders, with the relaxed crystal held. 8 runs were made, in cells of up to 36 atoms. The k-meshes have 12 to 36 points. The order's distortion, which is averaged out of the structure, is left out of these runs too. It lowers the calculated order, so the model can understate that order's stability and its ordering temperature.", "The Curie–Weiss temperature is much rougher than an ordering temperature, and can have the wrong sign where couplings compete.", "A coupling's neighbours are the number of such pairs that an atom of its first site has, on average.", "With the same couplings, quantum spins S would have mean-field and Curie–Weiss temperatures (S + 1)/S times as large as these classical ones.", "The values leave out spin–orbit coupling.", "The remaining notes are on the crystal's structure and ground state.", "Without a U, the gap in r²SCAN+rVV10 of a compound with moments on an open d shell can be several times too narrow.", "The magnetic orders were compared without spin–orbit coupling, which is strong on Re, and can change which is lowest.", "r²SCAN+rVV10 can choose the wrong magnetic order, or give one to a crystal that really has none."], "caution": "Some of these results are doubtful; see the notes after them.", "structure": {"cell": {"a": 9.74}, "sites": [["Tl", "8c", 0.25, 0.25, 0.25], ["Re", "4a", 0, 0, 0], ["Cl", "24e", 0.2419, 0, 0]], "relaxed_in": "r²SCAN+rVV10", "starting_structure": "a calculated one, made by putting other elements into a structure from the Materials Project or the Crystallography Open Database and relaxing it with the learned potential PET-OMat"}, "values": {"neel_temperature_K": null, "mean_field_temperature_K": 37, "curie_weiss_temperature_K": -112, "model_keeps_the_order": true, "magnon_bandwidth_meV": 13, "fastest_magnon_speed_km_per_s": 9.5, "mean_spins_with_what_they_induce_μB": {"Re": 3.0}, "chief_couplings": [{"pair": "Re–Re", "distance_Å": 6.89, "neighbours": 12, "spins": "67% opposed", "J_meV": -2.41}]}, "ground_state": {"method": "r²SCAN+rVV10", "program": "dft", "energy_above_hull_meV_per_atom": 0, "magnetic_order": "antiferromagnetic"}, "notes_on_the_results": {"notes": ["They are fitted to E = −Σ J e·e over pairs of unit vectors, so a positive J favours parallel spins. There is 1 coupling, out to 6.9 Å, which takes in those of longer bonds. The fit misses the energies by 0.14 meV per spin, where those energies span 19 meV per spin.", "All of one atom's couplings add up to: Re +9.64 meV. In such a sum each counts as positive where it favours this order. In the model, parallel spins lie 19 meV per spin above this order, with the structure held.", "In the model this order is stable against every small turn, so no spiral, canting or other order lies lower.", "In a classical Monte Carlo (UppASD) it orders at 12 K, against 37 K in mean field. In two directions or three the order has next to no stiffness against a slow twist, since its couplings are weak there, or cancel. The Monte Carlo's figure then rests on what little holds the order together, and on the shape of the sample that was simulated, so it isn't given as a value. Whether and where the real crystal orders would also depend on quantum fluctuations and on the anisotropy, which is left out.", "The magnons are from linear spin-wave theory without anisotropy. The long waves' speed in the slowest direction couldn't be settled.", "The remaining notes are on the crystal's structure and ground state.", "In its magnetic order, a distortion strains the crystal by up to 0.2%, which is averaged out in the structure that is given."]}, "run_times": {"this_property": ["r²SCAN+rVV10 single point, 4 runs (18 atoms, spin-polarised): from 14 s (25 k-points) to 22 s (36 k-points) on 4 vCPUs (Intel Xeon), summing to 75 s.", "r²SCAN+rVV10 single point, 4 runs (36 atoms, spin-polarised): from 15 s to 40 s (both of those: 12 k-points) on 16 vCPUs (Intel Xeon), summing to 91 s.", "UppASD, classical Heisenberg Monte Carlo temperature scan with the model's ground state and spin waves (2 spins and 12 couplings per cell, supercells of some thousands of spins): 24 s on 16 vCPUs (AMD EPYC).", "Together these used 36 vCPU-minutes."]}}